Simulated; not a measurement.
{"formula": "BaRhNbO6", "space_group": "C2", "property": "Bader charges", "method": {"name": "r²SCAN, with Bader's analysis of the density", "program": "our DFT code", "known_error": "In our tests on over 100 crystals, our DFT code's and VASP's mean charges of an element differed by 0.01 e in the median, and by about 0.3 e at most, in perchlorates, where our DFT code's match a calculation with all the electrons."}, "notes": ["Sites are numbered by element in the order of the structure's list, and are given only where an element's atoms differ by 0.05 e or more.", "A Bader charge is not an oxidation state: in a salt it's usually smaller, and in an alloy it also counts how the atoms share the space.", "Our own script averages the atoms' charges, and gives any maximum of the density on a bond between two like atoms of a non-metal or metalloid to those atoms.", "The remaining notes are on the crystal's structure and ground state.", "r²SCAN can choose the wrong magnetic order, or give one to a crystal that really has none."], "caution": "The crystal's structure or ground state is in some doubt; see the notes after the results.", "values": {"mean_charges_e": {"Ba": 1.7, "Rh": 1.82, "Nb": 2.81, "O": -1.06}, "charges_of_unlike_sites_e": {"O1": -1.09, "O2": -1.07, "O3": -1.06, "O4": -1.09, "O5": -1.05, "O6": -0.97}, "mean_basin_volumes_Å3": {"Ba": 25.1, "Rh": 10.5, "Nb": 9.4, "O": 15.2}}, "structure": {"cell": {"a": 12.403, "b": 9.027, "c": 5.328, "beta": 113.88}, "sites": [["Ba", "2a", 0, 0, 0], ["Ba", "2b", 0, 0.4251, 0.5], ["Rh", "4c", 0.2489, 0.2939, 0.2692], ["Nb", "4c", 0.2287, 0.6355, 0.2048], ["O", "4c", 0.1481, 0.4686, 0.2671], ["O", "4c", 0.1487, 0.2479, 0.8899], ["O", "4c", 0.1521, 0.6436, 0.8061], ["O", "4c", 0.1534, 0.7896, 0.3122], ["O", "4c", 0.154, 0.1698, 0.3922], ["O", "4c", 0.1611, 0.9494, 0.778]], "relaxed_in": "r²SCAN", "starting_structure": "a calculated one from the Alexandria database"}, "ground_state": {"method": "r²SCAN", "program": "our DFT code", "energy_above_hull_meV_per_atom": 109, "magnetic_order": "antiferromagnetic", "kind_of_order_is_decided_in_this_method": false}, "notes_on_the_results": {"notes": ["The remaining notes are on the crystal's structure and ground state.", "The crystal's relaxation began in space group P312 with 9 atoms in the primitive cell, and didn't keep that symmetry.", "The pattern of the opposed spins is in doubt, since the order that was lowest in rougher runs seems to lack a change of structure by which the ground state gained.", "Against the structure on which the magnetic orders were first compared, the lowest one's relaxation strains the crystal by up to 1.6% and shifts atoms by up to 0.34 Å.", "Without a U, the gap in r²SCAN of a compound with moments on an open d shell can be several times too narrow.", "The ground state leaves out spin–orbit coupling, which is strong on Rh, and can change or remove the moments, and with them the order and any gap."]}, "run_times": {"this_property": ["Our DFT code, r²SCAN single point with Bader charges (36 atoms, 192 k-points, spin-polarised): 3.8 min on 16 vCPUs (AMD EPYC)."]}}